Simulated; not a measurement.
{"formula": "RbAm(NH2)3", "space_group": "C2/c", "property": "plasma frequency and Fermi velocity", "method": {"name": "r²SCAN", "program": "The DFT code and BoltzTraP2 26.3.1", "known_error": "In our tests on 28 metals, its plasma frequencies missed the measured ones by 13% in the median and were mostly too high, most of all in the magnets Fe and FeSn, at 1.7 and 2.6 times the measured."}, "notes": ["BoltzTraP2 interpolated the bands from 1625 irreducible k-points. The sums over the Fermi surface are at 300 K, without spin–orbit coupling, averaged over magnetic domains. The plasma frequency is Drude's, unscreened. All electrons are taken to have one mean free path λ, which isn't calculated. Correlations that make electrons heavier are left out.", "In reality an actinide's 5f bands are much changed by spin–orbit coupling and by correlation, which are left out, so these figures are only a rough guide wherever those bands reach the Fermi level.", "These are the figures of the magnetic order that is given, and can change much with that order.", "The remaining notes are on the crystal's structure and ground state.", "Nearly all the compounds of Am from which the hull is built are copies of like elements' compounds, so a missing competing phase is likelier than usual.", "A partly filled 5f shell has several states in r²SCAN, and a calculation can end in one that is up to 0.1 eV per atom above the lowest, with another gap and another ranking of the magnetic orders. In our tests, r²SCAN's volumes for metals with moments on americium ran from 4 to 15% too large. In our tests against measurement, r²SCAN bound trivalent americium too weakly, by about 0.8 eV for each Am atom, and tetravalent by 0.4. So it can make americium divalent where it really isn't.", "The ground state's moments on americium are the spins alone, without the orbital moments that spin–orbit coupling brings. In trivalent americium, the usual kind, the orbital moment cancels the spin, so americium may really have no moment.", "DFT can miss strong correlation in the 5f bands of americium, so the real states at the Fermi level may be quite different.", "Without a U, r²SCAN can turn an insulating salt or complex with moments into a metal.", "r²SCAN can give a metal moments that are too large, or that the real one lacks, and can choose the wrong order."], "caution": "The crystal's structure or ground state is in some doubt; see the notes after the results.", "structure": {"cell": {"a": 7.171, "b": 12.107, "c": 7.038, "beta": 110.93}, "sites": [["Rb", "4e", 0, 0.292, 0.25], ["Am", "4a", 0, 0, 0], ["N", "4e", 0, 0.8398, 0.25], ["N", "8f", 0.2536, 0.0792, 0.3495], ["H", "8f", 0.1099, 0.2133, 0.8336], ["H", "8f", 0.1439, 0.4836, 0.6088], ["H", "8f", 0.1647, 0.3593, 0.683]], "relaxed_in": "r²SCAN", "starting_structure": "a guess, made by putting other elements into another crystal's structure, with its cell estimated from like compounds, by learned potentials and a fit to DFT's volumes"}, "values": {"plasma_frequency_eV": 0.94, "rms_fermi_velocity_1e5_m_per_s": 2.16, "resistivity_times_mean_free_path_1e-16_ohm_m2": 135, "lowest_plasma_frequency_eV": 0.74, "highest_plasma_frequency_eV": 1.15, "resistivity_times_mean_free_path_along_best_axis_1e-16_ohm_m2": 79.1, "resistivity_times_mean_free_path_along_worst_axis_1e-16_ohm_m2": 232}, "ground_state": {"method": "r²SCAN", "program": "dft", "energy_above_hull_meV_per_atom": 40, "magnetic_order": "antiferromagnetic", "kind_of_order_is_decided_in_this_method": false}, "notes_on_the_results": {"notes": ["The plasma frequency is 1.15 eV at 6° from c, 0.88 along b and 0.74 at 6° from the normal to the bc plane, with a root mean square of 0.94. On their own k-mesh, these sums have 0.094 states per eV and atom at the Fermi level.", "The resistivity times λ is 79.1 × 10⁻¹⁶ Ω m² at 5° from c, 188 along b and 232 at 5° from the normal to the bc plane, with a harmonic mean of 135.", "The remaining notes are on the crystal's structure and ground state.", "The magnetic order is undecided, since the lowest states are too close to rank with confidence.", "Spin–orbit coupling takes the ground state's density of states at the Fermi level from 0.09 to 0.23 per eV per atom."]}, "run_times": {"this_property": ["r²SCAN single point with band energies, 9 runs (44 atoms, 144 k-points, spin-polarised): from 2.4 min (bands at 74 k-points) to 11 min (bands at 542 k-points) on 16 vCPUs, summing to 70 min.", "BoltzTraP2, band interpolation and Boltzmann transport, 4 runs (44 atoms, 18 bands): from 3 s (74 irreducible k-points) to 11 s (1,625 irreducible k-points) on 4 vCPUs (AMD EPYC), summing to 24 s.", "Together these used 19 vCPU-hours."]}}